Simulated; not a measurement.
{"material": "amorphous Zr₅₅Nb₂₅Al₂₀ oxide", "family": "optical oxide films and glasses", "design": {"base": "Zr", "second": "Nb", "second_percent": 25, "third": "Al", "third_percent": 20, "fourth": null, "fourth_percent": 0}, "nominal_atomic_percent": {"Al": 6.61, "Nb": 8.26, "O": 66.94, "Zr": 18.18}, "method": "One cell of this glass, which learned potentials quenched from the melt and DFT then relaxed. One cell's values scatter about the glass's. Springs kept the hot anions from pairing. So fast a quench leaves more disorder than a real glass has, and the composition may really crystallise or unmix. VASP then calculated the cells in r²SCAN+rVV10 at one k-point, without spin. A cell counts as relaxed if no force is over 0.15 eV/Å. A learned potential proposes how the ions follow a strain or a field, and directions in which it slides are pinned. That can leave one cell's modulus a fifth too high. The moduli are Voigt's averages, an upper bound. Neighbours are counted within 1.32 times the cation's usual distance to its three nearest anions, and their means are over the cations. The mean bond length averages each kind of bond's median. The formation energy is from the elements' crystals and molecules, whose runs had their own cutoff and k-meshes, with no correction. The electrons' responses are plain r²SCAN's. The spectrum is of independent electrons on a finer mesh, with the empty bands raised by HSE06's shift. Tauc's line is fitted where α is 30,000 to 200,000 per cm, and no gap is given where it ends well below the cells' lowest transitions. The index is at 633 nm, from ε∞ in a finite field, with that spectrum's dispersion.", "check_against_measurements": {"summary": "Against measurements on dense films and bulk glasses of oxides and oxynitrides, this method's mean error, and its root-mean-square error in a change, were: density 1% low and 5% (45 cases); Young's modulus 18% low and 21% (29 cases); index 1% high and 3% (34 cases); dielectric constant κ 3% low and 37% (76 cases); Tauc gap 13% low and 23% (31 cases, and 1 with no value). Over amorphous materials of all sorts, they were 1% high and 2% for 50 bond lengths, and 1% high and 13% for 53 coordination numbers. No formation energy or thermal conductivity was compared.", "properties": {"density": {"bar": "met", "least_change_taken_as_resolved": "12%"}, "Young's modulus": {"bar": "missed, with an error in a change of 21% (23% among films), against a bar of 11% and 64% for predicting no change", "least_change_taken_as_resolved": "26%"}, "refractive index": {"bar": "missed, with an error in a change of 4.1% among films, against a bar of 3.5% and 19% for predicting no change", "least_change_taken_as_resolved": "7%"}, "dielectric constant κ": {"bar": "missed, with an error in a change of 37% (45% among films), against a bar of 15% and 90% for predicting no change", "least_change_taken_as_resolved": "57%"}, "Tauc gap": {"bar": "missed, with an error in a change of 23%, against a bar of 9% and 39% for predicting no change", "least_change_taken_as_resolved": "26%"}, "mean bond length": {"bar": "missed, with an error in a change of 2.7% among films, against a bar of 2% and 22% for predicting no change", "least_change_taken_as_resolved": "4%"}, "mean coordination number": {"bar": "missed, with an error in a change of 13% (15% among films), against a bar of 10% and 69% for predicting no change", "least_change_taken_as_resolved": "17%"}}}, "known_limit": "In the comparison with measurements, five of nine films with much La or Zr had a calculated κ of 1.6 to 1.8 times the measured one, though two of LaLuO₃ had a third too little. So a rise in κ that comes from adding either may not be real.", "atoms_in_the_cell": {"Al": 7, "Nb": 9, "O": 69, "Zr": 18}, "density_g_per_cm3": 5.01, "youngs_modulus_gpa": 125.385, "mean_coordination": 6.088, "mean_bond_length_angstrom": 2.043, "formation_energy_ev_per_atom": -3.359, "static_dielectric_constant": 20.808, "refractive_index": 2.146, "tauc_gap_ev": 4.506, "bulk_modulus_gpa": 119.32, "shear_modulus_gpa": 47.32, "electronic_dielectric_constant": 4.43, "hse06_gap_between_levels_at_gamma_ev": 4.583, "failures": [], "structure_from_the_learned_potential": {"cubic_cell_side_angstrom": 10.785, "positions_angstrom": {"Al": [[2.159, 10.204, 3.022], [0.693, 6.354, 5.58], [0.89, 7.548, 1.313], [6.01, 3.255, 3.747], [9.26, 0.473, 6.982], [3.304, 5.632, 0.415], [1.097, 1.488, 7.292]], "Nb": [[8.476, 3.891, 6.161], [6.349, 8.605, 2.765], [0.952, 4.617, 2.852], [9.572, 8.954, 9.815], [3.187, 8.396, 5.825], [5.934, 9.499, 7.828], [6.114, 3.46, 0.333], [2.116, 0.017, 9.926], [3.615, 2.976, 5.365]], "O": [[8.586, 10.067, 5.681], [10.289, 3.451, 6.135], [1.643, 2.94, 8.27], [2.241, 6.955, 4.856], [8.083, 1.853, 6.352], [2.836, 1.756, 10.366], [5.475, 2.201, 5.25], [7.823, 7.678, 3.893], [4.665, 6.831, 0.26], [2.23, 4.326, 4.269], [7.909, 5.851, 5.637], [0.255, 0.006, 10.308], [8.925, 4.676, 1.971], [2.044, 0.25, 8.132], [9.146, 9.89, 8.246], [2.014, 8.506, 2.276], [2.825, 5.686, 2.177], [0.211, 5.933, 1.451], [10.728, 5.705, 4.119], [9.883, 1.46, 1.344], [7.283, 4.962, 10.522], [2.167, 7.121, 0.122], [6.525, 8.943, 9.607], [1.748, 3.367, 1.554], [4.187, 3.984, 0.47], [4.287, 9.02, 7.359], [5.901, 9.64, 4.283], [7.891, 3.736, 4.223], [6.56, 3.927, 6.85], [2.01, 8.051, 7.195], [4.671, 7.183, 5.512], [4.233, 3.154, 3.377], [4.62, 7.718, 2.855], [8.658, 7.262, 10.024], [10.213, 1.701, 8.177], [2.285, 1.27, 3.355], [5.802, 5.231, 4.143], [5.73, 6.208, 8.483], [4.088, 2.475, 7.304], [7.793, 10.025, 2.709], [6.817, 1.748, 3.119], [1.078, 5.544, 7.136], [5.31, 0.329, 8.957], [2.959, 10.66, 1.423], [10.283, 8.629, 1.062], [7.642, 2.202, 0.506], [3.174, 9.286, 9.966], [10.626, 3.127, 3.337], [5.581, 3.123, 9.255], [8.818, 4.643, 7.847], [5.605, 9.522, 1.19], [0.42, 8.354, 9.306], [0.108, 5.707, 9.486], [2.833, 9.746, 4.636], [0.054, 0.56, 6.131], [6.293, 0.094, 6.605], [0.413, 10.376, 3.3], [8.509, 10.374, 0.096], [10.334, 7.56, 6.105], [7.049, 6.977, 1.677], [1.979, 2.093, 5.801], [6.488, 4.052, 2.116], [7.622, 1.25, 8.979], [5.234, 1.65, 0.819], [9.856, 3.515, 10.15], [6.916, 8.018, 6.987], [4.065, 4.708, 5.917], [9.175, 1.096, 3.802], [2.924, 5.22, 9.424]], "Zr": [[10.743, 4.093, 8.172], [7.641, 5.694, 3.279], [3.266, 2.096, 1.728], [8.55, 8.054, 5.753], [6.486, 6.894, 10.187], [9.4, 5.35, 0.078], [3.672, 8.549, 1.04], [6.151, 1.987, 7.531], [9.372, 1.509, 10.051], [8.61, 2.641, 2.467], [0.437, 1.429, 4.343], [3.47, 3.278, 9.12], [1.644, 6.805, 8.762], [6.433, 0.264, 10.618], [7.197, 0.411, 4.592], [5.962, 5.885, 6.554], [3.794, 5.85, 3.955], [9.619, 10.372, 2.038]]}}, "structure_relaxed_by_dft": {"cubic_cell_side_angstrom": 10.772, "positions_angstrom": {"Al": [[2.163, 10.201, 3.011], [0.7, 6.345, 5.558], [0.882, 7.55, 1.307], [6.006, 3.281, 3.745], [9.244, 0.466, 6.964], [3.287, 5.607, 0.415], [1.094, 1.464, 7.282]], "Nb": [[8.477, 3.883, 6.153], [6.329, 8.593, 2.793], [0.93, 4.618, 2.835], [9.566, 8.951, 9.804], [3.192, 8.384, 5.803], [5.924, 9.494, 7.831], [6.108, 3.464, 0.339], [2.114, 10.762, 9.92], [3.6, 2.959, 5.358]], "O": [[8.557, 10.058, 5.667], [10.289, 3.436, 6.118], [1.643, 2.925, 8.248], [2.244, 6.937, 4.822], [8.081, 1.848, 6.341], [2.832, 1.738, 10.35], [5.471, 2.202, 5.225], [7.809, 7.686, 3.901], [4.657, 6.791, 0.271], [2.194, 4.322, 4.28], [7.919, 5.851, 5.648], [0.237, 10.768, 10.287], [8.937, 4.658, 1.958], [2.05, 0.245, 8.131], [9.118, 9.873, 8.229], [2.008, 8.504, 2.267], [2.796, 5.669, 2.169], [0.208, 5.936, 1.432], [10.679, 5.706, 4.107], [9.873, 1.454, 1.334], [7.275, 4.954, 10.505], [2.161, 7.107, 0.121], [6.53, 8.928, 9.609], [1.725, 3.354, 1.55], [4.163, 3.961, 0.475], [4.285, 9.013, 7.331], [5.862, 9.63, 4.298], [7.893, 3.739, 4.219], [6.559, 3.919, 6.836], [2.009, 8.036, 7.166], [4.666, 7.162, 5.503], [4.224, 3.233, 3.375], [4.612, 7.682, 2.853], [8.662, 7.25, 10.011], [10.205, 1.683, 8.158], [2.318, 1.284, 3.37], [5.826, 5.23, 4.161], [5.722, 6.205, 8.479], [4.088, 2.453, 7.287], [7.746, 10.027, 2.697], [6.804, 1.771, 3.111], [1.089, 5.534, 7.112], [5.298, 0.321, 8.969], [2.942, 10.653, 1.403], [10.26, 8.626, 1.068], [7.621, 2.197, 0.501], [3.188, 9.255, 9.949], [10.607, 3.119, 3.334], [5.571, 3.115, 9.256], [8.812, 4.631, 7.845], [5.581, 9.502, 1.203], [0.439, 8.365, 9.305], [0.103, 5.721, 9.453], [2.837, 9.73, 4.609], [0.049, 0.54, 6.117], [6.281, 0.102, 6.606], [0.422, 10.389, 3.28], [8.498, 10.363, 0.102], [10.339, 7.556, 6.108], [7.053, 6.967, 1.679], [1.969, 2.069, 5.8], [6.495, 4.075, 2.116], [7.614, 1.25, 8.963], [5.229, 1.653, 0.846], [9.859, 3.511, 10.124], [6.901, 8.017, 6.987], [4.061, 4.687, 5.916], [9.159, 1.087, 3.792], [2.905, 5.199, 9.416]], "Zr": [[10.745, 4.094, 8.147], [7.667, 5.696, 3.272], [3.263, 2.099, 1.713], [8.548, 8.048, 5.766], [6.48, 6.893, 10.191], [9.399, 5.342, 0.063], [3.667, 8.516, 1.043], [6.151, 1.99, 7.526], [9.365, 1.511, 10.031], [8.601, 2.639, 2.465], [0.441, 1.435, 4.346], [3.456, 3.263, 9.107], [1.652, 6.811, 8.748], [6.423, 0.257, 10.627], [7.16, 0.426, 4.59], [5.959, 5.881, 6.542], [3.793, 5.804, 3.945], [9.591, 10.363, 2.046]]}}, "run_times": ["melt and quench on the learned potential PET-MAD-S 1.6 (with VASP's single points, to correct its pressure), 6 runs (97 to 103 atoms): 2,845 to 6,579 s each on 4 vCPUs (AMD EPYC, Intel Xeon).", "r²SCAN+rVV10 relaxation in VASP, 6 runs (97 to 103 atoms): 214 to 825 s each on 16 vCPUs (AMD EPYC, Intel Xeon).", "r²SCAN response to a field in VASP, 4 runs (97 to 103 atoms): 1,062 to 1,301 s each on 16 vCPUs (Intel Xeon).", "r²SCAN+rVV10 force constants in VASP, 4 runs (97 to 103 atoms): 393 to 776 s each on 16 vCPUs (AMD EPYC, Intel Xeon).", "r²SCAN+rVV10 elastic constants in VASP, 6 runs (97 to 103 atoms): 702 to 1,089 s each on 16 vCPUs (AMD EPYC, Intel Xeon).", "HSE06 levels in VASP, 4 runs (97 to 103 atoms): 171 to 319 s each on 16 vCPUs (AMD EPYC, Intel Xeon).", "r²SCAN optical spectrum in VASP, 4 runs (97 to 103 atoms): 527 to 1,328 s each on 16 vCPUs (AMD EPYC, Intel Xeon)."]}